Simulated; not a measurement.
{"formula": "C12H8O4", "space_group": "P-1", "property": "relaxed structure and formation energy", "method": {"name": "r²SCAN+rVV10", "program": "dft", "known_error": "On molecular and organic crystals with hydrogen in our tests, none with a Hubbard U, it put 14 formation energies 0.1 eV per atom below their measured enthalpies, and made volumes 5% too small, on average. Its competing phases and elements may have used any of our builds. Put on one zero, their energies agreed within 0.13 meV per atom in nine of ten, but about one magnetic run in fifty ended in another state."}, "notes": ["The hull is built from a list of measured and predicted phases of these elements, in the same method. Most of those were relaxed by a learned potential and then loosely by DFT, which in a few left the potential's cell as it was.", "The formation energy leaves out zero-point energy, which matters with so much hydrogen.", "The cohesive energy is relative to free atoms, and not to free molecules.", "An organic compound can lie far above the hull and still keep, since its bonds change only over high barriers.", "A label such as C1 counts that element's sites, in the structure's order.", "The formation energy is relative to graphite, H₂ molecules and O₂ molecules.", "Our list of phases has no other structure of this formula, so none was compared.", "In a crystal of molecules, the gap in r²SCAN+rVV10 was typically 35 to 45% narrower than by G₀W₀ in our tests."], "caution": "Some of these results are doubtful; see the notes after them.", "structure": {"cell": {"a": 3.636, "b": 6.235, "c": 9.678, "alpha": 87.64, "beta": 96.12, "gamma": 93.79}, "sites": [["C", "2i", -0.0643, 0.1024, 0.0137], ["C", "2i", -0.0654, 0.1624, 0.1531], ["C", "2i", 0.189, 0.7625, 0.0993], ["C", "2i", 0.0549, 1.0271, 0.261], ["C", "2i", 0.1845, 0.8256, 0.2339], ["C", "2i", 0.3216, 0.6806, 0.3496], ["H", "2i", -0.1671, 0.3164, 0.1737], ["H", "2i", 0.0537, 1.0729, 0.3675], ["H", "2i", 0.2915, 0.6079, 0.0806], ["H", "2i", 0.3752, 0.6366, 0.5481], ["O", "2i", 0.2672, 0.7414, 0.4737], ["O", "2i", 0.4767, 0.5156, 0.33]], "relaxed_in": "r²SCAN+rVV10", "before_relaxation": {"source": "a measured one from the Crystallography Open Database", "space_group": "P-1", "cell": {"a": 3.706, "b": 7.469, "c": 8.535, "alpha": 86.62, "beta": 85.49, "gamma": 87.99}, "sites": [["C", "2i", 0.02, 0.0848, 0.0208], ["C", "2i", 0.064, 0.1126, 0.1779], ["C", "2i", 0.119, 0.7666, 0.0718], ["C", "2i", 0.136, 0.9675, 0.2819], ["C", "2i", 0.163, 0.7945, 0.2289], ["C", "2i", 0.263, 0.6425, 0.3485], ["H", "2i", 0.0419, 0.2366, 0.211], ["H", "2i", 0.172, 0.9948, 0.3887], ["H", "2i", 0.195, 0.656, 0.0297], ["H", "2i", 0.4539, 0.6334, 0.5558], ["O", "2i", 0.389, 0.7036, 0.4812], ["O", "2i", 0.415, 0.5095, 0.3015]]}}, "values": {"formation_energy_eV_per_atom": -0.367, "energy_above_hull_meV_per_atom": 167, "cohesive_energy_eV_per_atom": 5.47, "band_gap_eV": 2.27, "gap_is_direct": false, "least_direct_gap_eV": 2.61, "density_g_per_cm3": 1.65, "volume_Å3_per_atom": 9.06, "magnetic_order": "none", "dimensions_of_bonding": 0, "is_polar": false, "nearest_neighbours_Å": {"H–O": 1.02, "C–H": 1.08, "C–O": 1.24, "C–C": 1.37}, "neighbours": {"C1 and C5": "3 C at 1.38 to 1.47 Å", "C2, C3 and C4": "1 H at 1.08 to 1.09 Å and 2 C at 1.37 to 1.41 Å (C–C–C 120 to 121°)", "C6": "2 O at 1.24 and 1.31 Å (123° apart) and 1 C at 1.47 Å", "H1, H2 and H3": "1 C at 1.08 to 1.09 Å", "H4": "1 O at 1.02 Å, facing 1 O at 1.56 Å (O–H···O 176°)", "O1": "1 H at 1.02 Å and 1 C at 1.31 Å", "O2": "1 C at 1.24 Å"}, "lowest_mixture_of_other_formulas": [{"formula": "H2O", "space_group": "R-3", "share_of_atoms": 0.5, "formation_energy_eV_per_atom": -1.067, "structure_is_from": "the Materials Project"}, {"formula": "C", "share_of_atoms": 0.5}], "energy_above_that_mixture_meV_per_atom": 167}, "measured": ["The calculation began from the structure of COD 2002929 (Kaduk and Golab, Acta Crystallographica B, 1999, doi:10.1107/S0108768198008945).", "Measured: volume 9.79 Å³/atom (diffraction)."], "notes_on_the_results": {"notes": ["DFT reaches this structure both by itself and after a learned potential has taken the relaxation's first steps. No distortion of lower symmetry was looked for, except any that an order of spins or orbitals brings, so the crystal may be unstable against one.", "The crystal's relaxation moved far from the starting structure.", "Its volume ends 7% smaller and its cell's b ends 17% shorter than in the measured structure from which it began. The calculation leaves out thermal and zero-point expansion.", "The strongest bonds, judged by their lengths, form separate C₁₂H₈O₄ groups, and the shortest contact between those is H–O at 1.56 Å. Between atoms other than H it is O–O at 2.57 Å.", "No moments survive from a start with parallel spins.", "The band gap is indirect, from the zone-boundary point k = (0, 0, 0.5) to the zone-boundary point k = (−0.5, 0.5, 0.5). The least direct gap lies at the zone-boundary point k = (0, 0.5, 0). Here k is in the reciprocal axes of the conventional cell."]}, "run_times": {"relaxation_and_ground_state": ["The learned potential PET-MAD, first guess at the structure, which DFT may not use (24 atoms): 25 s on 4 vCPUs (AMD EPYC).", "r²SCAN+rVV10 single point, 2 runs (24 atoms, spin-polarised): 7 s (36 k-points) and 8 s (40 k-points) on 16 vCPUs (AMD EPYC).", "r²SCAN+rVV10 relaxation, 5 runs (24 atoms): from 6 s (48 k-points, 2 steps) to 19 s (36 k-points, 18 steps) on 16 vCPUs (AMD EPYC), summing to 59 s.", "r²SCAN+rVV10 single point with band energies, 2 runs (24 atoms, 48 k-points): 6 s (bands at 66 k-points) and 8 s (bands at 185 k-points) on 16 vCPUs (AMD EPYC).", "Together these used 25 vCPU-minutes."]}}